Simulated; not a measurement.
{"formula": "Pd14AgSe", "space_group": "Amm2", "property": "relaxed structure and formation energy", "method": {"name": "r²SCAN", "program": "dft", "known_error": "On alloys and other crystals with few anions or none in our tests, it missed measured formation enthalpies by 0.05 eV per atom and volumes by 1.5% on average. Its competing phases and elements may have used any of our builds. Put on one zero, their energies agreed within 0.13 meV per atom in nine of ten, but about one magnetic run in fifty ended in another state."}, "notes": ["A learned potential took the relaxation's first steps, and DFT finished it. No distortion of lower symmetry was looked for, except any that an order of spins or orbitals brings, so the crystal may be unstable against one.", "The hull is built from a list of measured and predicted phases of these elements, in the same method. Most of those were relaxed by a learned potential and then loosely by DFT, which in a few left the potential's cell as it was.", "In our tests the cohesive energies of 22 transition metals missed by 0.4 eV per atom on average, and a compound carries its elements' errors in proportion.", "The states at the Fermi level are averaged over about 0.1 eV.", "A label such as Pd1 counts that element's sites, in the structure's order.", "The formation energy is relative to fcc Pd (ferromagnetic in r²SCAN, unlike the real metal; the moments lower that metal by about 10 meV per Pd atom), fcc Ag and trigonal Se.", "Our list of phases has no other structure of this formula, so none was compared."], "caution": "Some of these results are doubtful; see the notes after them.", "structure": {"cell": {"a": 9.116, "b": 5.633, "c": 9.555}, "sites": [["Pd", "2a", 0, 0, 0], ["Pd", "2a", 0, 0, 0.4961], ["Pd", "4c", 0.2441, 0, 0.6694], ["Pd", "4c", 0.2471, 0, 0.1748], ["Pd", "4d", 0, 0.2489, 0.749], ["Pd", "4e", 0.5, 0.2431, 0.61], ["Pd", "8f", 0.2516, 0.2457, 0.9225], ["Ag", "2b", 0.5, 0, 0.3522], ["Se", "2b", 0.5, 0, 0.899]], "relaxed_in": "r²SCAN", "before_relaxation": {"source": "a calculated one from the Alexandria database", "space_group": "Amm2", "cell": {"a": 9.204, "b": 5.69, "c": 9.632}, "sites": [["Pd", "2a", 0, 0, 0], ["Pd", "2a", 0, 0, 0.4967], ["Pd", "4c", 0.2451, 0, 0.6702], ["Pd", "4c", 0.2478, 0, 0.175], ["Pd", "4d", 0, 0.2492, 0.7492], ["Pd", "4e", 0.5, 0.2437, 0.6094], ["Pd", "8f", 0.2516, 0.2458, 0.923], ["Ag", "2b", 0.5, 0, 0.3525], ["Se", "2b", 0.5, 0, 0.8961]]}}, "values": {"formation_energy_eV_per_atom": 0.0, "energy_above_hull_meV_per_atom": 64, "cohesive_energy_eV_per_atom": 3.93, "band_gap_eV": 0.0, "states_at_fermi_level_per_eV_per_atom": 1.17, "unenhanced_sommerfeld_coefficient_mJ_per_K2_per_mol_of_atoms": 2.75, "density_g_per_cm3": 11.35, "volume_Å3_per_atom": 15.33, "magnetic_order": "ferromagnetic", "kind_of_order_is_decided_in_this_method": false, "net_moment_μB_per_formula_unit": 3.37, "dimensions_of_bonding": 3, "is_polar": true, "nearest_neighbours_Å": {"Pd–Se": 2.48, "Pd–Ag": 2.73, "Pd–Pd": 2.74}, "neighbours": {"Pd1, Pd2 and Pd5": "12 Pd at 2.74 to 2.83 Å [anticuboctahedron]", "Pd3": "11 Pd at 2.74 to 2.82 Å and 1 Se at 3.20 Å", "Pd4": "11 Pd at 2.75 to 2.82 Å and 1 Ag at 2.86 Å [cuboctahedron]", "Pd6": "2 Se at 2.48 and 3.08 Å, 2 Ag at 2.73 and 2.82 Å and 8 Pd at 2.74 to 2.89 Å", "Pd7": "1 Se at 2.66 Å, 10 Pd at 2.76 to 2.89 Å and 1 Ag at 2.76 Å", "Ag": "10 Pd at 2.73 to 2.86 Å and 2 Se at 2.85 Å", "Se": "10 Pd (6 at 2.48 to 2.66 and 4 at 3.08 to 3.20 Å) and 2 Ag at 2.85 Å"}, "lowest_mixture_of_other_formulas": [{"formula": "Pd", "share_of_atoms": 0.562}, {"formula": "Pd4Se", "space_group": "P-42_1c", "share_of_atoms": 0.312, "formation_energy_eV_per_atom": -0.174, "structure_is_from": "the Materials Project"}, {"formula": "PdAg", "space_group": "R-3m", "share_of_atoms": 0.125, "formation_energy_eV_per_atom": -0.076, "structure_is_from": "the Materials Project"}], "energy_above_that_mixture_meV_per_atom": 64}, "notes_on_the_results": {"notes": ["The magnetic order is undecided, since the lowest states are too close to rank with confidence. DFT often gives a metal weak moments that the real one lacks, so this one's may not be real."]}, "run_times": {"relaxation_and_ground_state": ["The learned potential PET-MAD, first guess at the structure, which DFT may not use (16 atoms): 14 s on 4 vCPUs (Intel Xeon).", "r²SCAN single point, 2 runs (16 atoms): 42 s (144 k-points, light settings) and 66 s (48 k-points, spin-polarised) on 4 vCPUs (Intel Xeon).", "r²SCAN single point, 16 runs: from 11 s (16 atoms, 144 k-points, spin-polarised, light settings) to 8.4 min (32 atoms, 480 k-points, spin-polarised) on 16 vCPUs, summing to 22 min.", "r²SCAN relaxation, 2 runs (16 atoms, 180 k-points): 36 s (6 steps) and 62 s (spin-polarised, 5 steps) on 16 vCPUs (Intel Xeon).", "r²SCAN single point with band energies (16 atoms, 960 k-points, bands at 154 k-points, spin-polarised): 3.5 min on 16 vCPUs (Intel Xeon).", "Together these used 7.3 vCPU-hours."]}}